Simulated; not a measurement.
{"formula": "K2MoI4O14", "space_group": "C2/c", "property": "refractive index and optical absorption", "method": {"name": "r²SCAN by independent particles, moved to HSE06's gap, without excitons, local fields, phonons or spin–orbit coupling", "program": "dft", "known_error": "In our tests on 54 crystals with direct gaps over 1.2 eV, it missed the refractive index measured below the gap by 3% on average, while Abbe numbers were about a quarter too high, and absorption near the edge was often only half the measured."}, "notes": ["If p, d or f levels of I form a band edge, spin–orbit coupling mixes them, which can brighten a weak or forbidden transition, though not one that parity forbids, and can shrink the spread between polarisations.", "The onsets share the error of HSE06's gap. In our tests on 35 oxides of early transition metals to which it gave over 4 eV, HSE06's gap was always wider than the measured one, mostly an edge of absorption, by 1.0 eV on average.", "Coordinates of k are in the reciprocal axes of the conventional cell.", "The remaining notes are on the crystal's structure and ground state.", "In a wide-gap oxide of Ti, V, Nb, Ta, Mo or W, the gap in r²SCAN is typically 0 to 15% below the measured edge of absorption, by our tests."], "values": {"refractive_index_at_long_wavelengths": 1.98, "electronic_permittivity": 3.92, "refractive_index_at_589_nm": 2.04, "refractive_index_at_589_nm_by_polarisation": {"along b": 1.95, "at 13° from c": 2.05, "at 26° from a": 2.11}, "birefringence_at_long_wavelengths": 0.136, "birefringence_at_589_nm": 0.152, "abbe_number": 23, "onset_of_direct_absorption_at_1_per_μm_eV": 4.54, "onset_above_band_gap_eV": 0.18, "onset_of_direct_absorption_at_10_per_μm_eV": 4.65, "direct_absorption_at_589_nm_per_μm": 0, "efficiency_of_an_ideal_solar_cell_0.5_μm_thick_by_direct_absorption_percent": 0.0}, "structure": {"cell": {"a": 12.906, "b": 6.155, "c": 17.608, "beta": 102.06}, "sites": [["K", "8f", 0.1841, -0.0039, 0.4639], ["Mo", "4e", 0, 0.8903, 0.25], ["I", "8f", 0.036, 0.4266, 0.5913], ["I", "8f", 0.2142, 0.4756, 0.3207], ["O", "8f", 0.0196, 0.1851, 0.8592], ["O", "8f", 0.0548, 0.3299, 0.9981], ["O", "8f", 0.107, 0.0613, 0.26], ["O", "8f", 0.11, 0.3937, 0.7468], ["O", "8f", 0.1369, 0.391, 0.3905], ["O", "8f", 0.1531, 0.2835, 0.5796], ["O", "8f", 0.2232, 0.2097, 0.1294]], "relaxed_in": "r²SCAN", "starting_structure": "a measured one from the Crystallography Open Database"}, "ground_state": {"method": "r²SCAN", "program": "dft", "energy_above_hull_meV_per_atom": 0, "magnetic_order": "none"}, "notes_on_the_results": {"notes": ["Every transition is moved up by 0.94 eV, which makes the least direct gap 4.45 eV, as in HSE06. The band gap in HSE06 is 4.37 eV, and without phonons nothing is absorbed between the two.", "The transition across r²SCAN's least direct gap, at a point near k = (0, 0.57, 0), is weak: its Kane energy 2|p|²/m is 0.12 eV, as a mean over polarisations. The first transition at that point whose mean Kane energy is 1 eV or more lies 1.20 eV higher.", "Some polarisation reaches 1 per μm at 4.46 eV, and at 4.58 eV all of them do, a spread of 0.12 eV. The first polarisation lies at 37° from c and the last along b, 90° apart.", "Up to 11 eV, the mean ε₂, smoothed by 0.1 eV, has peaks of 5.5 at 6.6 eV and 4.6 at 7.9 eV."]}, "run_times": {"this_property": ["HSE06 single point with band energies (42 atoms, 9 k-points, bands at 8 k-points): 57 s on 16 vCPUs (AMD EPYC).", "r²SCAN single point with independent-particle optics (42 atoms, 30 k-points, 333 bands, k·p interpolation between the k-points): 67 s on 16 vCPUs (AMD EPYC).", "r²SCAN single point with independent-particle optics (42 atoms, 30 k-points, 1 k-point for the optics, 87 empty bands): 38 s on 16 vCPUs (AMD EPYC).", "Together these used 43 vCPU-minutes."]}}